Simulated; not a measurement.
{"formula": "KPu2Br5", "space_group": "Immm", "property": "band gap", "method": {"name": "HSE06, without phonons or spin–orbit coupling", "program": "dft", "known_error": "We have no test on such magnets, and in our tests on four magnetic dioxides of actinides HSE06 missed the measured gap by 0.3 eV on average."}, "notes": ["Whether the gap is direct is judged in the zone of the magnetic cell, which is twice as large as the crystal's primitive cell and folds its bands.", "Spin–orbit coupling, which is left out, splits a partly filled f shell, and may change this gap markedly.", "The remaining notes are on the crystal's structure and ground state.", "A partly filled 5f shell has several states in r²SCAN, and a calculation can end in one that is up to 0.1 eV per atom above the lowest, with another gap and another ranking of the magnetic orders. In our tests, r²SCAN put plutonium's dihalides, Pu₂Cl₅ and Pu₂Br₅ 50 to 150 meV per atom below mixtures of the metal and the trihalide. That is doubtful, since a study of the phase diagram of Pu and PuCl₃ found no lower chloride (Los Alamos report LADC-5728).", "r²SCAN puts the filled 5f levels of plutonium too high and the empty ones too low, so the real gap may be much wider than r²SCAN's, as it was by 1.5 to 2 eV in our tests of three dioxides.", "r²SCAN+rVV10 can choose the wrong magnetic order, or give one to a crystal that really has none."], "caution": "The crystal's structure or ground state is in some doubt; see the notes after the results.", "values": {"band_gap_eV": 0.75, "gap_type": "direct", "least_direct_gap_eV": 0.75, "band_gap_with_spin_orbit_eV": null}, "structure": {"cell": {"a": 3.875, "b": 8.143, "c": 15.319}, "sites": [["K", "2a", 0, 0, 0], ["Pu", "4j", 0.5, 0, 0.3098], ["Br", "2d", 0.5, 0, 0.5], ["Br", "8l", 0, 0.2837, 0.3534]], "relaxed_in": "r²SCAN+rVV10", "starting_structure": "a calculated one from the Alexandria database"}, "ground_state": {"method": "r²SCAN+rVV10", "program": "dft", "energy_above_hull_meV_per_atom": 15, "band_gap_eV": 0.43, "band_gap_with_spin_orbit_eV": 0.31, "magnetic_order": "antiferromagnetic", "kind_of_order_is_decided_in_this_method": false}, "notes_on_the_results": {"notes": ["HSE06 with spin–orbit coupling isn't set up here for magnets. The change that the coupling makes in r²SCAN+rVV10 would leave a gap of 0.63 eV, but what it does to this partly filled shell there needn't hold in HSE06.", "The remaining notes are on the crystal's structure and ground state.", "The ground state's moments on plutonium are the spins alone, without the orbital moments that spin–orbit coupling brings. The real moments on plutonium, and their order, may be quite different, or they may vanish.", "The magnetic order is undecided, since the lowest states are too close to rank with confidence.", "The gap depends on the order: in r²SCAN+rVV10 and on the same k-points, another state, with a net moment of 12.0 μB per formula unit, has a gap that is 0.12 eV narrower."]}, "run_times": {"this_property": ["HSE06 single point with band energies, 2 runs (16 atoms, 24 k-points, bands at 7 k-points, spin-polarised): 8.5 to 13 min each on 32 vCPUs (Intel Xeon).", "PBEsol+U single point, 2 runs (16 atoms, 12 k-points, spin-polarised): 18 to 27 s each on 4 vCPUs (Intel Xeon).", "PBEsol+U search for the lowest filling of the orbitals (16 atoms, 12 k-points, spin-polarised, light settings): 26 s on 4 vCPUs (Intel Xeon).", "Together these used 11 vCPU-hours."]}}